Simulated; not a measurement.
{"formula": "Ba2PtSn2", "space_group": "C2/m", "property": "Mössbauer parameters", "of": {"nucleus": "119Sn"}, "method": {"name": "r²SCAN", "program": "dft", "known_error": "In our tests its isomer shifts missed 27 measured ones by 0.12 mm/s on average, and its splittings were typically a quarter off, and too large for tin(II)."}, "notes": ["The parameters are for atoms at rest. Velocities are for the γ ray of 23.87 keV. The splitting has the sign of eQVzz, for the excited level's tabulated quadrupole moment Q of −132 mb (Stone, IAEA, INDC(NDS)-0833, 2021). A site's number counts its element's sites in the structure's order.", "The isomer shift is against CaSnO₃ or SnO₂, from the density at the nucleus by a straight line that is fitted to the measured shifts of 27 sites. How well it ranks similar crystals hasn't been tested.", "Spin–orbit coupling is left out, which can move the gradients at and beside Pt and Sn. In our tests it moved some heavy elements' by next to nothing, and Bi's in Bi₂Se₃ by over half."], "structure": {"cell": {"a": 12.371, "b": 4.812, "c": 12.018, "beta": 114.91}, "sites": [["Ba", "4i", 0.0152, 0, 0.1634], ["Ba", "4i", 0.1883, 0, 0.6123], ["Pt", "4i", 0.3054, 0, 0.1666], ["Sn", "4i", 0.2986, 0, 0.9367], ["Sn", "4i", 0.4892, 0, 0.6196]], "relaxed_in": "r²SCAN", "starting_structure": "a calculated one from the Alexandria database"}, "values": {"sites": {"Sn1": {"isomer_shift_mm_per_s": 1.97, "quadrupole_splitting_mm_per_s": 0.74, "Vzz_1e21_V_per_m2": -8.1, "asymmetry": 0.77, "Vzz_axis": "at 41° to its shortest bond (to Pt)"}, "Sn2": {"isomer_shift_mm_per_s": 1.99, "quadrupole_splitting_mm_per_s": -1.14, "Vzz_1e21_V_per_m2": 13.6, "asymmetry": 0.24, "Vzz_axis": "towards a neighbouring Sn"}}, "mean_isomer_shift_mm_per_s": 1.98}, "ground_state": {"method": "r²SCAN", "program": "dft", "energy_above_hull_meV_per_atom": 88, "magnetic_order": "none"}, "notes_on_the_results": {"notes": ["By Löwdin's projections, Sn1's valence shell holds 1.44 s and 2.74 p electrons, of which the p orbital along the axis of Vzz holds 0.97 electrons, and the two across it 0.88 each on average; Sn2's valence shell holds 1.38 s and 2.95 p electrons, of which the p orbital along the axis of Vzz holds 0.84 electrons, and the two across it 1.06 each on average. These counts move charge from anions to cations, so they compare only between sites with like neighbours, and to about 0.03 electron. In our tests such counts followed large changes of a gradient, but not always those of about 10%. In a few test crystals an s electron was worth about +3.6 mm/s of shift, and a p electron −0.4."]}, "run_times": {"this_property": ["r²SCAN single point with electric field gradients, 2 runs (10 atoms): 23 s (675 k-points) and 52 s (1,512 k-points) on 16 vCPUs (Intel Xeon).", "r²SCAN single point (10 atoms, 288 k-points): 15 s on 16 vCPUs (AMD EPYC).", "Together these used 24 vCPU-minutes."]}}